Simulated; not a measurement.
{"material": "Fm-3m TiN(100) on P6/mmm HfB₂(10-11)", "family": "joints between two conductors", "design": {"substrate": "HfB2", "film": "TiN", "fit": 1}, "method": "One abrupt interface between two stoichiometric slabs in vacuum, at 0 K, with the film strained to the substrate. Indices are on the axes of each space group's standard setting. Each crystal was relaxed beforehand in r²SCAN+rVV10 in VASP. The learned potential PET-MAD ranked its faces and endings, and with D3 chose the arrangement, and but for magnetic metals and some other magnets set the film's thinning and inner displacements and each slab's far face, which DFT holds as they are. r²SCAN+rVV10 in our DFT code (PAW, 480 eV, dipole correction) relaxed up to 6 Å on each side of the interface, and the same atoms of each slab alone, for up to three pairs of endings. The values are those of the pair with the highest work of separation less the cost of its two cuts, which is the potential's less what the bare slabs gain in DFT.", "check_against_measurements": {"summary": "The works were compared with published values for 30 pairs. The 6 pairs of solid elements, whose values rest on estimated surface energies, were 0.27 J/m² off (root mean square), but the 24 of a metal on a carbide, nitride or boride, mostly measured as liquid drops and then raised by 28% (the median by which the solid metals' calculated surface energies exceed their liquids' measured surface tensions), were 1.3 J/m² too high on average, and their differences hardly beat predicting none (1.15 against 1.26 J/m²). The work functions of 41 faces, nearly all of elements, were 0.31 eV off, and 0.11 eV too low on average. Works between other compounds, and the distance, are unchecked. About a fifth of the library was added after this comparison: most of its magnets, ordered alloys and semimetals, every crystal of over 24 atoms, and those with Pr, Nd or a noble gas.", "properties": {"work of separation": {"bar": "missed, with an error in a change of 1.18 J/m², against a bar of 0.45 and 1.44 for predicting no change", "least_change_taken_as_resolved": "1.45 J/m²"}, "contact potential": {"bar": "missed, with an error in a change of 0.41 eV, against a bar of 0.30 and 0.82 for predicting no change", "least_change_taken_as_resolved": "0.45 eV"}}}, "warnings": ["Nothing tests how far the two crystals would react in time, or whether this interface could be grown. Other faces, endings or oxygen contents can give very different values."], "substrate": {"formula": "HfB2", "space_group": "P6/mmm", "lattice_lengths_A": [3.133, 3.133, 3.475], "face": "(10-11)", "cells_in_the_ending": 1, "outer_planes_before_relaxing": "B, Hf at 0.4 Å, B at 0.7 Å, B at 2.1 Å", "on_the_relaxed_bare_face": "each element's outermost atom lies at a depth of 0.0 Å for B and 0.2 Å for Hf", "bare_work_function_eV": 4.39}, "film": {"formula": "TiN", "space_group": "Fm-3m", "lattice_lengths_A": [4.233, 4.233, 4.233], "face": "(100)", "cells_in_the_ending": 1, "outer_planes_before_relaxing": "TiN, TiN at 2.1 Å", "on_the_relaxed_bare_face": "each element's outermost atom lies at a depth of 0.0 Å for N and 0.2 Å for Ti", "note": "The lattice lengths are the unstrained crystal's, and the bare levels the strained film's.", "bare_work_function_eV": 2.9}, "fit": "3 cells of TiN(100) on 2 of HfB₂(10-11), with [011] along [1-210], in 27.6 Å² and 72 atoms; the film is strained by +4.7% and −1.8% in the plane and −0.4% along its normal", "values": {"work_of_separation_J_per_m2": 2.03, "shortest_distance_across_A": 2.35, "contact_potential_eV": -1.49}, "standard_errors": {}, "definitions": {"work_of_separation_J_per_m2": "The energy to part the interface into two relaxed slabs, with the film still strained.", "shortest_distance_across_A": "The shortest distance between an atom of the substrate and one of the film.", "contact_potential_eV": "The film's work function less the substrate's, on the bare faces that join."}, "search": ["the learned potential PET-MAD, with D3's dispersion, relaxed 32 placings, and has a work of separation of 2.36 J/m² for this one", "HfB₂ ends, before relaxing and in one cell of its face, in B, Hf at 0.4 Å, B at 0.7 Å, B at 2.1 Å", "TiN ends, before relaxing and in one cell of its face, in TiN, TiN at 2.1 Å"], "other_endings": [], "bonding": "shortest distance across 2.35 Å (Ti–B, the film's atom first); contacts within 1.17 times their covalent radii and 0.7 Å of both atoms' shortest: Ti–B 14.5 per nm² at 2.35–2.60 Å, N–Hf 7.2 per nm² at 2.40–2.65 Å, Ti–Hf 7.2 per nm² at 2.88–2.96 Å", "structure": {"cell_A": [[3.133, 0.0, 0.0], [0.0, 8.818, 0.0], [0.0, 0.0, 38.4]], "symbols": "B Hf B B Hf B B Hf B B Hf B B Hf B B Hf B B Hf B B Hf B B Hf B B Hf B B Hf B B Hf B Ti N Ti N Ti N Ti N Ti N Ti N Ti N Ti N Ti N Ti N Ti N Ti N Ti N Ti N Ti N Ti N Ti N Ti N", "substrate_atoms": 36, "positions_from_the_learned_potential_A": [[0.0, 2.28, 7.25], [1.57, 0.42, 7.51], [1.57, 2.9, 7.73], [1.57, 4.04, 9.26], [3.13, 2.13, 9.65], [1.57, 0.21, 9.95], [1.57, 1.33, 11.4], [1.57, 3.82, 11.75], [0.0, 1.88, 12.1], [3.13, 3.0, 13.53], [1.57, 1.07, 13.87], [1.56, 3.55, 14.24], [0.01, 0.26, 15.65], [3.12, 2.74, 16.01], [1.58, 0.83, 16.36], [1.55, 1.94, 17.83], [0.09, 0.01, 18.11], [3.08, 2.52, 18.45], [1.57, 6.68, 7.25], [0.0, 4.83, 7.51], [0.0, 7.31, 7.73], [0.0, 8.45, 9.26], [1.57, 6.54, 9.65], [3.13, 4.62, 9.95], [0.0, 5.74, 11.4], [3.13, 8.22, 11.75], [1.57, 6.29, 12.1], [1.57, 7.41, 13.53], [3.13, 5.47, 13.88], [0.0, 7.96, 14.22], [1.56, 4.66, 15.67], [1.57, 7.15, 15.97], [3.12, 5.2, 16.37], [3.13, 6.36, 17.78], [1.5, 4.49, 18.21], [1.59, 6.95, 18.31], [1.11, 5.18, 30.98], [2.68, 6.66, 31.15], [2.67, 6.65, 29.0], [1.11, 5.18, 29.02], [1.11, 5.19, 26.92], [2.68, 6.66, 26.9], [2.68, 6.66, 24.77], [1.12, 5.2, 24.79], [1.16, 5.21, 22.66], [2.68, 6.65, 22.58], [2.92, 6.56, 20.23], [1.27, 5.08, 20.49], [1.11, 2.24, 30.98], [2.68, 3.72, 31.15], [2.67, 3.72, 29.0], [1.11, 2.25, 29.02], [1.11, 2.25, 26.92], [2.68, 3.72, 26.9], [2.68, 3.74, 24.82], [1.11, 2.24, 24.87], [1.09, 2.26, 22.83], [2.7, 3.73, 22.76], [2.8, 3.64, 20.72], [1.12, 2.27, 20.84], [1.11, 8.12, 30.98], [2.68, 0.78, 31.15], [2.67, 0.78, 29.0], [1.11, 8.12, 29.02], [1.11, 8.13, 26.92], [2.68, 0.78, 26.9], [2.66, 0.75, 24.82], [1.1, 8.11, 24.78], [1.05, 8.09, 22.63], [2.64, 0.76, 22.74], [2.5, 0.9, 20.74], [0.93, 8.28, 20.53]], "relaxed_positions_A": [[0.0, 2.28, 7.25], [1.57, 0.42, 7.51], [1.57, 2.9, 7.73], [1.57, 4.04, 9.26], [3.13, 2.13, 9.65], [1.57, 0.21, 9.95], [1.57, 1.33, 11.4], [1.57, 3.82, 11.75], [0.0, 1.88, 12.1], [3.13, 3.0, 13.53], [1.56, 1.07, 13.88], [1.56, 3.56, 14.24], [0.01, 0.27, 15.68], [3.12, 2.75, 16.02], [1.57, 0.85, 16.38], [1.54, 1.98, 17.85], [0.08, 0.02, 18.14], [3.08, 2.53, 18.49], [1.57, 6.68, 7.25], [0.0, 4.83, 7.51], [0.0, 7.31, 7.73], [0.0, 8.45, 9.26], [1.57, 6.54, 9.65], [3.13, 4.62, 9.95], [0.0, 5.74, 11.4], [3.13, 8.22, 11.75], [1.57, 6.29, 12.1], [1.57, 7.41, 13.53], [3.13, 5.48, 13.89], [0.0, 7.98, 14.23], [1.55, 4.66, 15.68], [1.57, 7.15, 16.01], [3.12, 5.22, 16.38], [3.13, 6.36, 17.82], [1.5, 4.5, 18.23], [1.59, 6.96, 18.37], [1.14, 5.19, 31.03], [2.7, 6.66, 31.19], [2.7, 6.66, 29.05], [1.14, 5.19, 29.06], [1.13, 5.19, 26.97], [2.7, 6.66, 26.95], [2.71, 6.67, 24.85], [1.14, 5.21, 24.85], [1.21, 5.23, 22.74], [2.71, 6.66, 22.64], [2.95, 6.54, 20.23], [1.28, 5.09, 20.54], [1.14, 2.25, 31.03], [2.7, 3.72, 31.19], [2.7, 3.72, 29.05], [1.14, 2.25, 29.06], [1.13, 2.25, 26.97], [2.7, 3.72, 26.95], [2.71, 3.75, 24.88], [1.13, 2.25, 24.92], [1.12, 2.3, 22.86], [2.73, 3.74, 22.79], [2.81, 3.65, 20.75], [1.16, 2.26, 20.88], [1.14, 8.13, 31.03], [2.7, 0.78, 31.19], [2.7, 0.78, 29.05], [1.14, 8.13, 29.06], [1.13, 8.13, 26.97], [2.7, 0.78, 26.95], [2.68, 0.76, 24.87], [1.13, 8.13, 24.84], [1.06, 8.08, 22.7], [2.67, 0.78, 22.79], [2.59, 0.9, 20.81], [0.92, 8.29, 20.59]], "largest_force_eV_per_A": 0.035}, "run_times": ["structure search with the learned potential PET-MAD and D3 (72 atoms): 85 s on 16 vCPUs (AMD EPYC).", "r²SCAN+rVV10 relaxation of a slab in our DFT code, 3 runs (36 to 72 atoms): 38 to 154 s each on 16 vCPUs (AMD EPYC, Intel Xeon).", "r²SCAN+rVV10 single point of a slab in our DFT code, 3 runs (36 to 72 atoms): 36 to 113 s each on 16 vCPUs (Intel Xeon)."]}